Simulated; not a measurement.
{"material": "amorphous Zn₅₅Al₂₆In₁₃Si₆ oxide", "family": "amorphous oxide semiconductors", "design": {"base": "Zn", "second": "Si", "second_percent": 6, "third": "In", "third_percent": 13, "fourth": "Al", "fourth_percent": 26}, "nominal_atomic_percent": {"Al": 11.53, "In": 5.76, "O": 55.65, "Si": 2.66, "Zn": 24.39}, "method": "One cell of this glass, which learned potentials quenched from the melt and DFT then relaxed. One cell's values scatter about the glass's. Springs kept the hot anions from pairing. So fast a quench leaves more disorder than a real glass has, and the composition may really crystallise or unmix. VASP then calculated the cells in r²SCAN+rVV10 at one k-point, without spin. A cell counts as relaxed if no force is over 0.15 eV/Å. A learned potential proposes how the ions follow a strain or a field, and directions in which it slides are pinned. That can leave one cell's modulus a fifth too high. The moduli are Voigt's averages, an upper bound. Neighbours are counted within 1.32 times the cation's usual distance to its three nearest anions, and their means are over the cations. The mean bond length averages each kind of bond's median. The formation energy is from the elements' crystals and molecules, whose runs had their own cutoff and k-meshes, with no correction. The electrons' responses are plain r²SCAN's. The spectrum is of independent electrons on a finer mesh, with the empty bands raised by HSE06's shift. Tauc's line is fitted where α is 30,000 to 200,000 per cm, and no gap is given where it ends well below the cells' lowest transitions. The index is at 633 nm, from ε∞ in a finite field, with that spectrum's dispersion.", "check_against_measurements": {"summary": "Against measurements on dense films and bulk glasses of oxides and oxynitrides, this method's mean error, and its root-mean-square error in a change, were: density 1% low and 5% (45 cases); Young's modulus 18% low and 21% (29 cases); index 1% high and 3% (34 cases); dielectric constant κ 3% low and 37% (76 cases); Tauc gap 13% low and 23% (31 cases, and 1 with no value). Over amorphous materials of all sorts, they were 1% high and 2% for 50 bond lengths, and 1% high and 13% for 53 coordination numbers. No formation energy or thermal conductivity was compared.", "properties": {"density": {"bar": "met", "least_change_taken_as_resolved": "12%"}, "Young's modulus": {"bar": "missed, with an error in a change of 21% (23% among films), against a bar of 11% and 64% for predicting no change", "least_change_taken_as_resolved": "26%"}, "refractive index": {"bar": "missed, with an error in a change of 4.1% among films, against a bar of 3.5% and 19% for predicting no change", "least_change_taken_as_resolved": "7%"}, "dielectric constant κ": {"bar": "missed, with an error in a change of 37% (45% among films), against a bar of 15% and 90% for predicting no change", "least_change_taken_as_resolved": "57%"}, "mean bond length": {"bar": "missed, with an error in a change of 2.7% among films, against a bar of 2% and 22% for predicting no change", "least_change_taken_as_resolved": "4%"}, "mean coordination number": {"bar": "missed, with an error in a change of 13% (15% among films), against a bar of 10% and 69% for predicting no change", "least_change_taken_as_resolved": "17%"}}}, "atoms_in_the_cell": {"Al": 12, "In": 6, "O": 58, "Si": 3, "Zn": 25}, "density_g_per_cm3": 4.733, "youngs_modulus_gpa": 94.823, "mean_coordination": 4.283, "mean_bond_length_angstrom": 1.922, "formation_energy_ev_per_atom": -2.17, "static_dielectric_constant": 10.978, "refractive_index": 1.871, "bulk_modulus_gpa": 100.659, "shear_modulus_gpa": 35.303, "electronic_dielectric_constant": 3.372, "hse06_gap_between_levels_at_gamma_ev": 3.025, "failures": [], "structure_from_the_learned_potential": {"cubic_cell_side_angstrom": 10.896, "positions_angstrom": {"Al": [[2.113, 8.337, 0.052], [7.228, 7.57, 8.184], [10.117, 7.767, 7.517], [4.626, 1.438, 6.746], [3.459, 5.801, 0.763], [8.783, 5.989, 3.801], [10.197, 4.735, 1.266], [0.857, 10.405, 2.063], [5.789, 10.205, 0.921], [6.234, 4.108, 5.194], [7.829, 8.282, 2.214], [6.202, 7.147, 0.093]], "In": [[10.419, 2.192, 8.443], [3.925, 6.467, 8.806], [5.021, 7.464, 5.804], [0.972, 5.178, 4.009], [2.564, 1.549, 4.657], [8.688, 4.853, 6.392]], "O": [[9.889, 8.837, 8.91], [4.361, 0.196, 8.251], [0.5, 6.631, 7.812], [6.623, 8.649, 5.471], [4.468, 0.314, 5.283], [10.177, 0.166, 2.118], [6.944, 9.836, 2.242], [0.039, 3.171, 0.993], [4.855, 5.595, 4.901], [9.53, 0.809, 7.102], [6.034, 3.867, 3.244], [0.61, 7.481, 10.718], [6.636, 4.347, 7.084], [4.934, 2.949, 5.634], [7.864, 10.878, 4.628], [0.447, 5.768, 2.134], [7.891, 3.109, 5.069], [7.186, 3.277, 9.45], [5.787, 8.827, 10.741], [5.324, 3.141, 0.749], [3.24, 8.331, 6.763], [1.458, 10.558, 5.114], [3.934, 4.9, 2.185], [1.186, 3.19, 8.997], [4.879, 6.074, 10.631], [9.834, 5.427, 10.573], [4.688, 2.964, 8.512], [2.983, 7.411, 1.302], [3.923, 2.258, 2.77], [9.112, 8.306, 1.072], [7.319, 9.331, 8.247], [6.491, 1.641, 7.332], [8.851, 4.857, 2.421], [1.782, 6.985, 4.681], [6.058, 0.562, 10.569], [4.303, 10.725, 1.662], [8.765, 7.748, 3.617], [3.063, 8.248, 9.496], [10.218, 8.845, 6.088], [7.499, 6.758, 9.8], [1.231, 10.632, 8.261], [10.053, 5.51, 4.933], [4.274, 8.633, 4.099], [2.833, 1.869, 6.706], [2.028, 3.602, 4.632], [3.058, 5.266, 7.318], [9.449, 3.968, 8.036], [7.353, 5.586, 4.729], [2.022, 0.723, 2.64], [0.976, 8.821, 2.83], [6.607, 7.018, 1.834], [1.459, 9.956, 0.448], [2.947, 1.731, 0.287], [5.612, 7.076, 7.784], [8.598, 6.865, 7.311], [9.757, 0.79, 9.905], [8.102, 1.932, 1.706], [2.379, 5.098, 10.473]], "Si": [[6.285, 3.107, 8.094], [4.828, 3.521, 2.196], [3.335, 1.093, 1.731]], "Zn": [[1.967, 6.816, 6.628], [10.814, 7.6, 1.704], [5.808, 10.1, 9.03], [3.197, 9.707, 5.375], [0.583, 8.651, 4.675], [8.76, 10.503, 8.575], [5.785, 5.987, 3.226], [4.384, 1.53, 9.865], [8.393, 0.274, 2.813], [0.273, 10.688, 6.636], [7.969, 1.38, 5.968], [2.917, 9.739, 8.218], [7.968, 3.232, 3.108], [8.383, 4.808, 9.482], [9.881, 1.578, 0.823], [2.709, 3.37, 7.91], [5.902, 10.116, 4.424], [0.735, 5.8, 9.589], [3.551, 4.317, 5.595], [9.418, 7.494, 10.297], [6.925, 2.248, 0.207], [1.69, 3.233, 10.858], [8.438, 9.003, 5.228], [0.259, 10.165, 9.823], [2.843, 7.891, 3.132]]}}, "structure_relaxed_by_dft": {"cubic_cell_side_angstrom": 10.869, "positions_angstrom": {"Al": [[2.118, 8.321, 0.046], [7.204, 7.551, 8.156], [10.093, 7.756, 7.494], [4.621, 1.421, 6.723], [3.454, 5.782, 0.765], [8.751, 5.993, 3.789], [10.171, 4.728, 1.26], [0.855, 10.371, 2.065], [5.769, 10.168, 0.923], [6.217, 4.107, 5.183], [7.805, 8.27, 2.214], [6.198, 7.113, 0.095]], "In": [[10.383, 2.195, 8.428], [3.911, 6.423, 8.798], [5.007, 7.436, 5.798], [0.964, 5.148, 3.974], [2.566, 1.539, 4.645], [8.679, 4.848, 6.373]], "O": [[9.863, 8.825, 8.882], [4.346, 0.199, 8.224], [0.5, 6.621, 7.791], [6.6, 8.631, 5.487], [4.46, 0.314, 5.25], [10.148, 0.156, 2.124], [6.908, 9.813, 2.259], [0.045, 3.164, 1.014], [4.837, 5.566, 4.899], [9.509, 0.825, 7.082], [6.021, 3.856, 3.241], [0.61, 7.476, 10.681], [6.629, 4.34, 7.068], [4.929, 2.937, 5.626], [7.839, 10.853, 4.624], [0.464, 5.759, 2.103], [7.88, 3.115, 5.059], [7.189, 3.256, 9.428], [5.783, 8.79, 10.718], [5.31, 3.136, 0.742], [3.223, 8.313, 6.733], [1.456, 10.529, 5.082], [3.909, 4.884, 2.194], [1.172, 3.187, 8.988], [4.88, 6.036, 10.615], [9.815, 5.412, 10.543], [4.676, 2.977, 8.511], [2.988, 7.394, 1.29], [3.918, 2.241, 2.765], [9.074, 8.305, 1.057], [7.294, 9.307, 8.228], [6.467, 1.631, 7.321], [8.826, 4.865, 2.408], [1.778, 6.947, 4.652], [6.043, 0.548, 10.545], [4.281, 10.685, 1.652], [8.75, 7.749, 3.612], [3.069, 8.227, 9.464], [10.197, 8.831, 6.072], [7.485, 6.731, 9.767], [1.219, 10.633, 8.245], [10.029, 5.502, 4.906], [4.288, 8.589, 4.072], [2.83, 1.858, 6.692], [1.989, 3.571, 4.634], [3.047, 5.242, 7.301], [9.448, 3.983, 8.019], [7.324, 5.592, 4.718], [2.006, 0.726, 2.634], [0.978, 8.787, 2.82], [6.603, 6.99, 1.836], [1.47, 9.938, 0.452], [2.934, 1.73, 0.28], [5.588, 7.045, 7.776], [8.576, 6.855, 7.284], [9.72, 0.793, 9.884], [8.085, 1.93, 1.707], [2.385, 5.094, 10.429]], "Si": [[6.269, 3.101, 8.08], [4.815, 3.509, 2.196], [3.317, 1.084, 1.723]], "Zn": [[1.962, 6.788, 6.6], [10.778, 7.59, 1.688], [5.773, 10.056, 9.009], [3.2, 9.676, 5.338], [0.577, 8.606, 4.661], [8.727, 10.488, 8.549], [5.744, 5.983, 3.217], [4.382, 1.529, 9.843], [8.373, 0.281, 2.818], [0.279, 10.671, 6.606], [7.942, 1.381, 5.956], [2.895, 9.72, 8.184], [7.958, 3.231, 3.103], [8.348, 4.817, 9.449], [9.859, 1.571, 0.824], [2.697, 3.351, 7.901], [5.892, 10.079, 4.386], [0.723, 5.771, 9.551], [3.528, 4.292, 5.577], [9.402, 7.482, 10.261], [6.915, 2.233, 0.207], [1.692, 3.233, 10.844], [8.411, 8.986, 5.241], [0.254, 10.136, 9.805], [2.837, 7.856, 3.125]]}}, "run_times": ["melt and quench on the learned potential PET-MAD-S 1.6 (with VASP's single points, to correct its pressure), 6 runs (97 to 104 atoms): 1,605 to 3,717 s each on 16 vCPUs (AMD EPYC, Intel Xeon).", "r²SCAN+rVV10 relaxation in VASP, 6 runs (97 to 104 atoms): 867 to 2,267 s each on 16 vCPUs (AMD EPYC, Intel Xeon).", "r²SCAN response to a field in VASP, 4 runs (97 to 104 atoms): 1,354 to 2,177 s each on 16 vCPUs (AMD EPYC, Intel Xeon).", "r²SCAN+rVV10 force constants in VASP, 4 runs (97 to 104 atoms): 1,262 to 1,993 s each on 16 vCPUs (AMD EPYC, Intel Xeon).", "r²SCAN+rVV10 elastic constants in VASP, 6 runs (97 to 104 atoms): 2,206 to 3,819 s each on 16 vCPUs (AMD EPYC, Intel Xeon).", "HSE06 levels in VASP, 4 runs (97 to 104 atoms): 223 to 281 s each on 16 vCPUs (AMD EPYC, Intel Xeon).", "r²SCAN optical spectrum in VASP, 4 runs (97 to 104 atoms): 1,254 to 1,785 s each on 16 vCPUs (AMD EPYC)."]}